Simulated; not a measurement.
{"formula": "LaTiSn3", "space_group": "P6_3/mmc", "property": "optical response and colour of a metal", "method": {"name": "r²SCAN", "program": "dft", "known_error": "In our tests on 21 metals, its reflectance near 633 nm missed the measured one by 4 percentage points in the median, but by 19 to 28 in copper, TiN and AuAl₂, and in an earlier test by 38 in VN."}, "notes": ["The spectrum is that of independent particles, without local fields or spin–orbit coupling. The free electrons' damping isn't calculated, but taken as 0.1 eV. The transitions between bands are smeared by 0.1 eV, and their lifetimes, which would smooth peaks and dips, are left out.", "A reflectance is a flat surface's at normal incidence, and the colour is that of its mirror reflection in daylight. They and ε are means over polarisations. The film is free-standing and has that mean ε, and the sunlight is AM1.5G. The sphere is far smaller than the wavelength, and a value for a range is a mean over photon energy.", "r²SCAN misplaces the f levels of La, so the transitions from or to them are unreliable.", "The lowest plasmon is taken as the first energy at which ε₁ rises through zero with an ε₂ under 2, or under 5 if that zero is sharp. The strongest peak of energy loss can lie far higher. Over 8 eV ε₁ often grazes zero, so the plasmon can be many eV wide, and another zero could have counted. Its energy hasn't been tested against measurement."], "structure": {"cell": {"a": 6.905, "c": 6.2}, "sites": [["La", "2c", "1/3", "2/3", 0.25], ["Ti", "2a", 0, 0, 0], ["Sn", "6h", 0.808, 0.616, 0.25]], "relaxed_in": "r²SCAN", "starting_structure": "a calculated one from the Alexandria database"}, "values": {"unscreened_plasma_energy_of_free_electrons_eV": 2.39, "polarisation_of_plasmon_and_onset": "none, as they are those of the mean ε", "lowest_plasmon_eV": 13.83, "interband_onset_eV": null, "reflectance_percent": {"450 nm": 54, "550 nm": 60, "633 nm": 57, "650 nm": 56}, "permittivity_at_633_nm": {"ε1": 8.9, "ε2": 32}, "interband_ε2": {"0.5 eV": 32, "0.75 eV": 41, "1 eV": 31, "1.25 eV": 28, "1.5 eV": 23, "2 eV": 31, "3 eV": 16, "5 eV": 10}, "colour_CIELAB": {"L*": 81, "a*": -2, "b*": 4, "C*": 5}, "sunlight_absorbed_by_an_opaque_piece_percent": 44, "daylight_through_a_10_nm_film_percent": 16, "width_of_hyperbolic_range_eV": 0.0, "absorption_of_a_small_sphere_in_water_um2_per_um3": {"400 to 700 nm": 12, "700 to 1350 nm": 4.1}, "mean_interband_ε2_from_800_to_2500_nm": 32}, "ground_state": {"method": "r²SCAN", "program": "dft", "energy_above_hull_meV_per_atom": 0, "magnetic_order": "none"}, "notes_on_the_results": {"notes": ["The mean ε₁ first rises through zero at 0.31 eV, but with an ε₂ of 44 that is too damped to count as a plasmon. The lowest zero that is sharp, or has little loss, is the plasmon at 13.83 eV.", "Up to 8 eV, the mean ε₂ of the transitions between bands has local peaks of 41 at 0.7 eV and 31 at 2.0 eV. It is already over 1 at 0.3 eV, the lowest energy that is looked at, so no onset is given. A clear window, in which it stays under 1 just above the plasmon, is looked for only where the plasmon lies under 5 eV.", "At 633 nm, depending on the polarisation, it reflects 54% across c and 64% along c, a contrast of 10 points.", "The absorption of a small sphere of it in water has no strong, clear peak between 0.5 and 5 eV, but rises to 54 μm² per μm³ by 5 eV. The sphere's plasmon needs ε₁ near −3.5 and a small ε₂.", "From 2.00 eV to 2.35 eV, ε₁ is negative for one polarisation and positive for another, and that is the widest of several such stretches. But to count as hyperbolic it has to be larger in size than ε₂ in both, and no such range is 0.05 eV wide. Within that stretch it comes nearest at 2.15 eV, where ε is 7.4 + 29i across c and −7.4 + 29i along c."]}, "run_times": {"this_property": ["r²SCAN single point with independent-particle optics (10 atoms, 7×7×7 k-mesh, 171 bands, k·p interpolation between the k-points): 1.8 min on 4 vCPUs (AMD EPYC)."]}}